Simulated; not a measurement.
{"film": "amorphous In–Ga–Zn oxide (In:Ga:Zn = 3:1:2)", "defect": "one added H", "method": "Plane-wave PAW DFT in VASP 6.6.1, with the potentials In_d, Ga_d_GW, Zn, O and H, at 450 eV, in a periodic amorphous cell of about 72 metal atoms, made self-consistent at the one k-point (¼, ¼, ¼). Each run begins with a rough one in PBEsol, which in a charged cell gives a BRMIX warning, as it starts from neutral atoms. Every run is a single point at a structure that r²SCAN relaxed in our DFT code, in a cell that a learned potential had quenched. A defect's structure is a minimum from a search about one site. It needn't be the lowest there, nor its charge the stable one. The cell has one defect for about 100 O, and a uniform background cancels any charge. Its O are matched to the perfect film's by the least movement, which also names any vacant site, and a distance from the defect is from the nearest of that site and its H. r²SCAN and LAK are meta-GGAs, and HSE06 is a screened hybrid. A shift is a core electron's binding energy, as XPS sees it, less its element's mean in the perfect cell. An initial-state shift has no hole, and is that of the depth of r²SCAN's 1s level, for the metals too. A shift with the hole comes from the cost in total energy of taking an electron from one atom's O 1s, In 3d, Ga 2p or Zn 2p shell and out of the cell, while the valence electrons relax, without spin, and the atoms and the other core electrons are held. That cost less the 1s level's depth is set against its mean over eight O, or two atoms of that metal, drawn at random from the perfect cell, and the difference is added to the initial-state shift. A defect's cell is aligned with the perfect one on the levels of the half of the atoms that lie furthest from the defect. The atoms described are any hydroxyl's O, the nearest metal to any H on metal and, where electrons are trapped, the nearby metal or pair of metals whose spheres gain most s electrons in r²SCAN. Beside an H, those must also match the metals that hold the electrons in our DFT code. If that leaves no O or no metal, the most changed one is added, which is that within 4 Å whose 1s level the defect moves most, up or down. In, Ga and Zn count as bonded to O within 2.65, 2.35 and 2.5 Å, and to H within 2.45, 2.2 and 2.25, and H to O within 1.3.", "film's_making": "The film is modelled by 7 cubic, periodic and stoichiometric cells of 168 atoms, with no surface and no hydrogen of their own. A learned potential cooled each from a melt, at 10 K/ps from 1,900 to 700 K, at no pressure. 1 more of this film's cells was dropped for beginning to crystallise. r²SCAN relaxed the cells to zero pressure, though a cube keeps a shear stress of about 1 GPa, and aged them: it put a vacancy (neutral, and +2) or a proton at each O, or a hydride beside each metal atom, relaxed, undid that and relaxed again, and kept any form that was over 0.04 eV lower with no O–O or metal–metal bond. A wider search can still find lower ones. A sputtered or ALD film isn't made so, and its structure may differ.", "known_errors": "An initial-state shift can have the wrong sign beside a defect: in our first 450 or so defects, r²SCAN's hole added 0.4 to 1.0 eV at a hydroxyl, and took 0.3 to 1.0 eV from a metal with trapped electrons, 0.2 ± 0.1 from a hydride's metal and 0.1 ± 0.2 from an O beside a vacancy. Beside a charged defect that was alone, with no free carriers, the shifts would be roughly 0.2 eV higher for each positive charge and lower for each negative one, which can be 100% of them, and that isn't added. The few drawn atoms leave the zero of the shifts with a hole unsure by about 0.04 eV, or 8% of a shift of 0.5 eV. In five defects' cells, a cutoff of 600 eV or four k-points moved r²SCAN's shifts by at most 0.01 eV, or 2% of their mean size. Between gases, such shifts were within about 5% of those of PySCF with all electrons, though each metal had only two or three gases. No larger cell was tried, and no second code has repeated a film.", "lab_check": "Against hydroxyls' measured O 1s shifts in eight crystalline hydroxides and oxyhydroxides, r²SCAN's were 14% (0.16 eV) off on average, mostly too small, which passes our bar of 25%. LAK's and HSE06's were 12% off. In amorphous InGaZnO₄, ZnGa₂O₄ and ZnAl₂O₄, seven separations of O 1s from a metal's line, less the same in that metal's own oxide, were 92% (0.23 eV) off in r²SCAN, which misses that bar, though the sources themselves scatter by 0.1 to 0.3 eV. The shifts of metal–metal bonds in GaSe and InSe had the right sign and were 33% too small, but are too few for a test. No shift at a vacancy or a hydride was checked.", "series": "XPS shifts: added H atoms in amorphous In–Ga–Zn oxide (In:Ga:Zn = 3:1:2)", "cell": {"name": "cell 5, site 86", "atoms_with_no_defect": "In36 Ga12 Zn24 O96", "side_Å": 13.01, "film's_density_g/cm³": 6.19}, "charge": "−1", "hydrogen_is": "a hydroxyl", "atoms_within_4_Å_of_the_defect_or_described_below,_by_their_numbers_in_this_cell,_xyz_in_Å": "H 168: 0.00 0.00 0.00; O 111: -0.80 0.45 0.32; O 95: 2.08 -0.79 0.03; Zn 56: 1.98 0.99 -0.82; O 112: 0.52 1.09 -2.11; Zn 62: -1.06 1.81 -1.23; In 2: -1.85 -1.27 1.31; In 16: -0.13 1.93 1.86; O 86: 0.14 -2.27 1.44; O 139: 0.10 -1.98 -2.00; O 72: 1.86 1.99 0.85; In 10: 1.09 -2.70 -0.37; O 152: 0.51 0.23 2.91; Ga 44: 0.13 -0.45 -3.00; In 21: 1.98 -1.08 2.15; O 74: -0.49 3.16 0.06; O 148: -2.98 0.40 2.08; In 11: -2.96 -1.67 -1.41", "about_this_form": ["This form is a minimum in r²SCAN, but not in HSE06. Relaxing it in HSE06 in our DFT code led to another structure, with a move of 0.6 Å. All values here, HSE06's included, are at r²SCAN's structure.", "In r²SCAN this form's highest filled level lies over the conduction edge or within 0.3 eV of it, so in a larger cell the band may take its electrons.", "Its H is bonded as at charge +1, and metals nearby trap the two further electrons. Except in Ga-rich films with no In, such forms nearly always lie over their site's form at +1 in HSE06, even with the Fermi level at the conduction edge.", "The film doesn't go back once this defect is undone, so its changes include a lasting rearrangement."], "atoms": [{"line": "O 1s of atom 111", "is": "a hydroxyl's O", "neighbours_(and_how_many_O_each_metal_has)": "Zn at 2.08 Å (4 O), In at 2.24 Å (6 O), In at 2.24 Å (5 O); H at 0.971 Å", "from_the_defect_Å": 0.97, "in_the_perfect_film": "Zn at 1.92 Å (4 O), In at 2.10 Å (6 O), In at 2.11 Å (5 O)", "moved_from_there_Å": 1.63, "initial-state_shift_in_r²SCAN_eV": 0.91, "of_which_the_change_from_the_perfect_film_eV": 0.79, "shift_with_the_hole_eV": {"r²SCAN": 1.43, "LAK": 1.55, "HSE06": 1.42}}, {"line": "In 3d of atom 11", "is": "a metal with a share of the trapped electrons", "neighbours": "O at 2.10, 2.24 and 2.34 Å; nearest metal Zn at 2.96 Å", "from_the_defect_Å": 3.68, "in_the_perfect_film": "O at 2.05, 2.11, 2.17, 2.18 and 2.34 Å; nearest metal Zn at 2.97 Å", "moved_from_there_Å": 0.36, "s_electrons_gained_in_r²SCAN": 0.19, "initial-state_shift_in_r²SCAN_eV": 0.35, "of_which_the_change_from_the_perfect_film_eV": 0.16, "shift_with_the_hole_eV": {"r²SCAN": -0.28, "LAK": -0.28, "HSE06": -0.33}}, {"line": "In 3d of atom 2", "is": "a metal with a share of the trapped electrons", "neighbours": "O at 2.16, 2.23, 2.24, 2.31 and 2.34 Å; nearest metal In at 2.96 Å", "from_the_defect_Å": 2.6, "in_the_perfect_film": "O at 2.10, 2.13, 2.20, 2.24, 2.30 and 2.31 Å; nearest metal Ga at 3.06 Å", "moved_from_there_Å": 0.47, "s_electrons_gained_in_r²SCAN": 0.08, "initial-state_shift_in_r²SCAN_eV": 0.5, "of_which_the_change_from_the_perfect_film_eV": 0.17, "shift_with_the_hole_eV": {"r²SCAN": -0.04, "LAK": -0.04, "HSE06": -0.08}}], "other_atoms_within_4_Å": {"columns": "the atom (and its neighbours), its distance from the defect in Å, its initial-state shift in r²SCAN, and the change in that from the perfect film, in eV", "rows": ["O 95 (In2Zn2) 2.22 0.17 -0.15", "Zn 56 (4 O) 2.36 0.10 -0.17", "O 112 (GaZn2, was Ga2Zn2) 2.43 -0.17 -0.78", "Zn 62 (4 O) 2.43 0.22 0.11", "In 16 (6 O, was 5 O) 2.68 -0.05 -0.34", "O 86 (In4) 2.69 0.23 -0.18", "O 139 (In2Ga) 2.82 -0.41 -0.03", "O 72 (In3Zn) 2.86 0.07 -0.33", "In 10 (5 O) 2.94 -0.30 -0.09", "O 152 (In3, was In4) 2.96 -0.29 -0.86", "Ga 44 (4 O) 3.03 -0.45 -0.53", "In 21 (6 O) 3.12 -0.10 -0.32", "O 74 (In3Zn, was In2Zn2) 3.19 -0.18 -0.32", "O 148 (InGaZn2) 3.65 -0.34 -0.18"]}, "initial-state_shifts_in_r²SCAN_of_the_cell's_95_O_other_than_a_hydroxyl's": {"mean_change_from_the_perfect_film_of_the_8_within_4_Å_eV": -0.35, "greatest_eV": {"here": 0.9, "at_the_same_sites_in_the_perfect_film": 0.76}, "number_over_+0.8_eV": {"here": 1, "at_the_same_sites_in_the_perfect_film": 0}}, "rough_addition_to_the_shifts_beside_the_defect_if_it_were_alone,_with_no_background_or_free_carriers,_as_a_point_charge_in_the_film's_calculated_static_permittivity_eV": -0.19, "mean_seconds_for_one_hole_on_16_vCPUs,_with_the_last_two_starting_from_r²SCAN's_orbitals": {"the start in PBEsol": 223, "r²SCAN": 403, "LAK": 526, "HSE06": 2769}, "run_times": ["r²SCAN ground state, with core levels and field gradients, in VASP, 2 runs (168 to 169 atoms): 627 to 700 s each on 16 vCPUs (AMD EPYC).", "single points with a core hole in r²SCAN, then LAK, then HSE06, in VASP, 3 runs (169 atoms): 3,504 to 4,329 s each on 16 vCPUs (AMD EPYC, Intel Xeon).", "LAK ground state, with core levels and field gradients, in VASP (169 atoms): 566 s on 16 vCPUs (AMD EPYC).", "HSE06 ground state, with core levels and field gradients, in VASP (169 atoms): 3,824 s on 16 vCPUs (AMD EPYC)."]}